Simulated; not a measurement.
{"formula": "KPaS3", "space_group": "R-3", "property": "refractive index and optical absorption", "method": {"name": "r²SCAN+rVV10 by independent particles, moved to HSE06's gap, without excitons, local fields, phonons or spin–orbit coupling", "program": "dft", "known_error": "In our tests on 54 crystals with direct gaps over 1.2 eV, it missed the refractive index measured below the gap by 3% on average, while Abbe numbers were about a quarter too high, and absorption near the edge was often only half the measured."}, "notes": ["If p, d or f levels of Pa form a band edge, spin–orbit coupling mixes them, which can brighten a weak or forbidden transition, though not one that parity forbids, and can shrink the spread between polarisations. r²SCAN+rVV10 misplaces the f levels of Pa, so the transitions from or to them are unreliable.", "The onsets share the error of HSE06's gap. In our three tests on gaps that end in an empty f level, HSE06 without spin–orbit coupling lay 0 to 1.1 eV above the measured optical gap.", "The remaining notes are on the crystal's structure and ground state.", "Few compounds of Pa have been made, so a missing competing phase is likelier than usual.", "The gap in r²SCAN+rVV10 is typically 20 to 30% too narrow, by our tests.", "With spin–orbit coupling a gap in r²SCAN+rVV10 is usually too narrow, so it needn't be nearer the real one than the gap without."], "caution": "Some of these results are doubtful; see the notes after them.", "structure": {"cell": {"a": 7.087, "c": 20.425}, "sites": [["K", "6c", 0, 0, 0.1355], ["Pa", "6c", 0, 0, 0.3369], ["S", "18f", 0.0071, 0.4024, 0.926]], "relaxed_in": "r²SCAN+rVV10", "starting_structure": "a guess, made by putting other elements into another crystal's structure, and relaxing or resizing it with learned potentials"}, "values": {"refractive_index_at_long_wavelengths": 2.26, "electronic_permittivity": 5.13, "refractive_index_at_589_nm": 2.44, "refractive_index_at_589_nm_by_polarisation": {"across c": 2.53, "along c": 2.25}, "birefringence_at_long_wavelengths": 0.193, "birefringence_at_589_nm": 0.279, "abbe_number": 7.8, "onset_of_direct_absorption_at_1_per_μm_eV": 3.04, "onset_above_band_gap_eV": 0.11, "onset_of_direct_absorption_at_10_per_μm_eV": 3.23, "direct_absorption_at_589_nm_per_μm": 0, "efficiency_of_an_ideal_solar_cell_0.5_μm_thick_by_direct_absorption_percent": 4.1}, "ground_state": {"method": "r²SCAN+rVV10", "program": "dft", "energy_above_hull_meV_per_atom": 0, "magnetic_order": "none"}, "notes_on_the_results": {"notes": ["Every transition is moved up by 0.81 eV, which makes the least direct gap 2.93 eV, as in HSE06. That is also its band gap.", "The transition across r²SCAN+rVV10's least direct gap, at Γ, is forbidden or nearly so: its Kane energy 2|p|²/m is under 0.01 eV. The first transition at that point whose mean Kane energy is 1 eV or more lies 0.78 eV higher.", "Some polarisation reaches 1 per μm at 3.04 eV, and at 3.16 eV all of them do, a spread of 0.13 eV. By axis, it is first reached at 3.04 eV across c and 3.16 eV along c.", "Up to 10 eV, the mean ε₂, smoothed by 0.1 eV, has peaks of 7.3 at 3.5 eV, 6.7 at 3.9 eV, 5.6 at 6.3 eV and 4.9 at 8.6 eV.", "Sunlight (AM1.5G) offers 2.3 mA/cm² above the band gap of 2.93 eV, of which a film 500 nm thick on a mirror, with no reflection at its front, absorbs 1.7. With only the radiative loss of a perfect absorber with that gap, a film's efficiency would be 4.1%.", "Spin–orbit coupling, which is left out, narrows the least direct gap by 0.19 eV, and may move the onsets by as much. The Abbe number would be lower, with the edge so near to blue light.", "The remaining notes are on the crystal's structure and ground state.", "Learned potentials relaxed some other structures of this formula and put them higher, and DFT didn't calculate them, so one may still be lower."]}, "run_times": {"this_property": ["HSE06 single point with band energies (10 atoms, 50 k-points, bands at 3 k-points): 68 s on 16 vCPUs (AMD EPYC).", "r²SCAN+rVV10 single point with independent-particle optics (10 atoms, 4×4×4 k-mesh, 117 bands, k·p interpolation between the k-points): 58 s on 4 vCPUs (Intel Xeon).", "r²SCAN+rVV10 single point with independent-particle optics (10 atoms, 4×4×4 k-mesh, 1 k-point for the optics, 44 empty bands): 44 s on 4 vCPUs (Intel Xeon).", "Together these used 25 vCPU-minutes."]}}